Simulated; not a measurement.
{"material": "amorphous Ni₆₆Hf₂₈Si₆", "nominal_atomic_percent": {"Hf": 28.0, "Ni": 66.0, "Si": 6.0}, "how_its_cells_were_made": "The learned potential PET-MAD-S 1.6 cooled 6 melts of about 100 atoms (starting temperature 2200 to 2600 K) at 24 to 29 K/ps, with its pressure corrected to DFT's, to 45% of their starting temperature, and then to 300 K in a few ps. VASP, in r²SCAN at one k-point, without spin, then relaxed each glass's atoms and volume at 0 K. So fast a quench leaves more disorder than a real glass has, and the composition may really crystallise or unmix.", "cell": "Number 1 of 6. One cell's values scatter about the glass's.", "atoms_in_the_cell": {"Hf": 28, "Ni": 66, "Si": 6}, "structure": {"method": "A learned potential's quench, relaxed in r²SCAN by VASP.", "cubic_cell_side_angstrom": 11.037, "positions_angstrom": {"Hf": [[6.15, 0.45, 6.86], [10.41, 5.66, 3.84], [10.11, 9.31, 8.06], [5.86, 3.47, 6.6], [1.8, 5.47, 1.81], [0.55, 9.85, 2.18], [9.71, 3.6, 6.5], [5.23, 5.53, 4.34], [8.44, 7.22, 1.72], [1.38, 2.16, 6.34], [10.33, 1.73, 9.14], [7.32, 9.25, 4.11], [5.08, 5.21, 9.26], [3.13, 7.93, 5.45], [2.5, 1.8, 9.4], [1.4, 5.35, 6.38], [4.53, 9.02, 0.17], [3.82, 1.09, 4.53], [8.42, 2.91, 3.27], [0.4, 10.15, 5.3], [2.59, 2.41, 1.46], [7.08, 1.22, 10.39], [6.62, 6.96, 6.65], [1.38, 8.09, 10.14], [9.57, 4.72, 9.45], [7.76, 8.98, 10.21], [4.89, 4.79, 1.41], [5.41, 0.95, 1.99]], "Ni": [[7.69, 4.61, 5.18], [8.33, 0.03, 8.55], [4.76, 2.87, 10.89], [7.95, 2.42, 8.04], [2.7, 5.65, 4.28], [5.27, 2.17, 8.73], [7.97, 1.95, 5.58], [1.06, 0.08, 7.66], [8.95, 8.34, 5.96], [3.56, 3.66, 3.26], [3.48, 3.66, 5.58], [0.48, 3.35, 11.0], [8.69, 7.24, 8.25], [5.95, 7.05, 0.55], [9.43, 0.24, 10.99], [5.72, 7.83, 9.11], [0.49, 10.54, 9.83], [9.17, 2.73, 0.5], [3.45, 7.53, 8.38], [3.01, 10.1, 8.9], [10.0, 5.03, 1.18], [8.01, 6.76, 4.35], [3.43, 6.59, 10.93], [4.75, 9.49, 2.95], [5.87, 3.08, 3.87], [3.26, 3.81, 7.95], [1.26, 1.11, 3.38], [0.74, 5.66, 10.51], [6.52, 0.63, 4.24], [0.2, 7.56, 5.79], [5.65, 10.42, 9.18], [4.31, 0.54, 10.71], [1.29, 3.67, 4.27], [1.33, 7.61, 3.57], [0.03, 7.25, 1.49], [6.09, 7.44, 2.88], [3.1, 10.98, 1.98], [9.76, 6.99, 10.45], [6.72, 9.6, 1.48], [0.03, 3.24, 2.35], [0.82, 3.88, 8.54], [10.45, 2.07, 4.55], [7.39, 6.24, 9.88], [6.78, 2.98, 1.3], [7.15, 9.2, 7.56], [2.55, 9.89, 3.94], [2.44, 8.5, 1.48], [9.35, 0.01, 3.86], [9.45, 6.04, 6.34], [7.88, 0.8, 1.84], [4.16, 5.77, 6.7], [9.91, 8.4, 3.68], [10.17, 9.11, 0.13], [2.75, 4.19, 10.55], [0.11, 6.63, 8.22], [3.76, 1.62, 7.03], [8.38, 10.6, 6.03], [7.03, 3.68, 9.84], [9.97, 1.0, 6.73], [0.72, 1.06, 0.57], [3.84, 7.02, 2.47], [7.31, 5.12, 2.74], [1.51, 8.71, 7.44], [7.65, 4.92, 7.74], [2.96, 10.45, 6.41], [5.06, 9.73, 5.3]], "Si": [[8.92, 9.86, 1.9], [4.7, 9.17, 7.48], [7.78, 4.82, 0.56], [2.32, 5.71, 8.93], [10.17, 1.19, 2.1], [2.3, 10.54, 0.01]]}}, "density": {"method": "The volume that VASP's r²SCAN gave after the learned potential's quench.", "known_error": "Against 31 measured amorphous metals it was 3% high on average, and its root-mean-square error in a change was 9%.", "g_per_cm3": 11.2}, "resistivity": {"method": "Calculated by the Kubo–Greenwood formula, in r²SCAN without spin, by our plane-wave PAW DFT code, at 500 eV on a shifted 3×3×3 mesh. The formula's delta function is broadened to a half-width of 0.1 eV at 1/e of its height. The conductivity is averaged over the axes. The structure is VASP's relaxed one, with no thermal motion, so the temperature enters only by the Fermi function. Spin–orbit coupling, localisation beyond the cell, and a real sample's impurities, voids and surfaces are left out.", "known_error": "It narrowly missed our bar on 93 measured amorphous metals with under 40% of Mn, Fe and Co. It was about 10% low on average, and the root-mean-square error of the logarithm was 26% (32% among films), against 53% for one constant. By a split made afterwards, the 71 that are based on transition metals give 21% against 28%, with 83% of clearly different pairs in the right order, where our bar is 85%. All ten that measure over 300 µΩ cm came out at 0.4 to 0.7 of that. Only one of the 93 held nitrogen, and none was a boride or phosphide of an early transition metal.", "at_300_k_microohm_cm": 167.0, "at_other_broadenings_microohm_cm": {"0.05 eV": 179.0, "0.2 eV": 164.0, "0.4 eV": 163.0}, "notes_on_the_results": {"cautions": ["Among the checked alloys that were calculated at 100 to 200 µΩ cm, one constant did as well as this method (22%), so a small difference from another such alloy may not be real."]}}, "density_of_states": {"method": "Our sums over the same levels, in r²SCAN without spin, by our plane-wave PAW DFT code, each broadened by exp(−x²/s²) with s = 0.15 eV, and counting both spins.", "known_error": "It wasn't checked against measurements. A measured Sommerfeld coefficient is larger than the bare one, by the electrons' coupling to vibrations and spins.", "at_the_fermi_level_per_ev_and_atom": 0.65}, "run_times": ["r²SCAN ground state and Kubo–Greenwood sums in our DFT code (100 atoms): 393 s on 16 vCPUs (AMD EPYC)."]}